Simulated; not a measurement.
{"formula": "K5Na3Mo4O16", "space_group": "P1", "property": "point defect", "of": {"defect": "F on O's site", "site": ["O", "1a", 0.3169, 0.6342, 0.3435]}, "method": {"name": "r²SCAN supercell at one k-point, searched from several starting structures in PBEsol, corrected for its size, and set against HSE06's band edges", "program": "VASP 6.6.1, with our DFT code for the band edges and the permittivity, and pydefect 0.10.1 for the correction"}, "notes": ["Charges from +1 to −1 were calculated, in a supercell of 84 atoms whose images lie 10.2 Å apart. There, at one mean-value k-point, away from Γ, VASP relaxed 13 defect structures with PBEsol, and then, with r²SCAN, the best at each charge that the defect held. A relaxation stops, often at its first step in the second functional, once it is predicted to gain under 4 meV more in the first or 8 meV in the second, and that gain is counted. One that runs out of steps may have up to 50 meV left. The size correction (after Kumagai and Oba) uses a static permittivity of 6.0 to 8.2 by axis. Of three sites it is on the one that is lowest at a charge of +1, by 0.04 and 0.57 eV in PBEsol. Its other charges were started only there, and on another site its levels may differ. Of the 16 sites that O has, only three were calculated.", "Only the nearest neighbours are listed, so longer bonds may be left out.", "The remaining notes are on the crystal's structure and ground state.", "In a wide-gap oxide of Ti, V, Nb, Ta, Mo or W, the gap in r²SCAN is typically 0 to 15% below the measured edge of absorption, by our tests."], "caution": "Some of these results are doubtful; see the notes after them.", "values": {"stable_charges": null, "transition_levels": null, "formation_energy_with_fermi_level_at_valence_band_top_eV": null, "formation_energy_with_fermi_level_in_mid_gap_eV": null}, "structure": {"cell": {"a": 5.924, "b": 5.942, "c": 15.027, "alpha": 90.99, "beta": 89.56, "gamma": 119.13}, "sites": [["K", "1a", 0, 0, 0], ["K", "1a", 0.092, 0.0808, 0.4989], ["K", "1a", 0.4081, 0.7124, 0.1714], ["K", "1a", 0.6388, 0.3052, 0.8316], ["K", "1a", 0.7844, 0.4251, 0.3357], ["Na", "1a", 0.3369, 0.6683, 0.6787], ["Na", "1a", 0.705, 0.3585, 0.082], ["Na", "1a", 0.725, 0.3771, 0.5894], ["Mo", "1a", 0.0089, 1.0139, 0.7227], ["Mo", "1a", 0.0715, 0.0484, 0.2226], ["Mo", "1a", 0.3383, 0.6676, 0.9411], ["Mo", "1a", 0.4262, 0.7346, 0.4535], ["O", "1a", 0.0015, 0.5327, 0.9578], ["O", "1a", 0.0516, 0.1085, 0.8353], ["O", "1a", 0.1559, 0.5929, 0.5263], ["O", "1a", 0.3021, 0.225, 0.6675], ["O", "1a", 0.3169, 0.6342, 0.3435], ["O", "1a", 0.4117, 0.202, 0.2104], ["O", "1a", 0.4311, 0.7103, 0.8283], ["O", "1a", 0.4519, 0.4808, 0.9964], ["O", "1a", 0.4876, 0.973, -0.0041], ["O", "1a", 0.5732, 0.0733, 0.4673], ["O", "1a", 0.6389, 0.6221, 0.4865], ["O", "1a", 0.7585, 0.0526, 0.6735], ["O", "1a", 0.9464, 0.6915, 0.7081], ["O", "1a", 0.9367, 0.7466, 0.1657], ["O", "1a", 0.9529, 0.2314, 0.1678], ["O", "1a", 0.9652, 0.994, 0.3335]], "relaxed_in": "r²SCAN", "starting_structure": "a calculated one from the Materials Project"}, "ground_state": {"method": "r²SCAN", "program": "our DFT code", "energy_above_hull_meV_per_atom": 6, "magnetic_order": "none"}, "notes_on_the_results": {"notes": ["The band edges are HSE06's, by our DFT code, 5.9 eV apart. Aligned by the mean electrostatic potential, HSE06's valence-band top lies 0.72 eV below r²SCAN's, and its conduction-band bottom 0.40 eV above r²SCAN's, whose gap is 4.77 eV with the supercell's settings. Unless it is said below, a deep level stays put while those edges move, so its depth changes by that edge's shift.", "The defect's levels aren't settled, since at a charge of −1 a run didn't finish or didn't settle.", "The study goes on without counting those runs of the defect, so none of the numbers below is settled. As the Fermi level rises through the gap, the defect's charge goes from +1 to 0, then −1. (+1/0) lies 4.21 eV above the valence-band top and 1.67 eV below the conduction-band bottom. (0/−1) lies 5.25 eV above the valence-band top and 0.63 eV below the conduction-band bottom. A missing state could only deepen the donor level.", "At a charge of +1, it has 1 Mo at 1.95 Å and 2 K at 2.57 to 2.78 Å, where O had 1 Mo at 1.77 Å and 2 K at 2.64 to 2.77 Å, and lies 0.3 Å off the site, and 3 O atoms have moved 0.6 to 0.7 Å off their sites. At a charge of 0, with one unpaired electron and 80% of the atoms' spin on one Mo, it has 1 Mo at 2.01 Å and 2 K at 2.63 to 2.67 Å, where O had 1 Mo at 1.77 Å and 2 K at 2.64 to 2.77 Å, and lies 0.8 Å off the site. At a charge of −1, it has 1 Mo at 2.20 Å, 3 K at 2.62 to 2.75 Å and 1 O at 2.66 Å, where O had 1 Mo at 1.77 Å and 2 K at 2.64 to 2.77 Å, and lies 1.5 Å off the site.", "Formation energy, not settled: 0.38 eV with the Fermi level in mid-gap (−2.56 eV at the valence-band top and 1.03 eV at the conduction-band bottom), under the conditions of growth that favour the defect most, with chemical potentials, counted from the elements at 0 K, of −3.67 eV for F and −2.43 eV for O, in equilibrium with solid K₂MoO₄ from the Materials Project, solid Na₂MoO₄ from the Materials Project, solid NaF from the Materials Project and solid KMoO₃ from the Materials Project. Where the energy is below zero, the defect would form until it had moved the Fermi level. These energies put the crystal 6 meV per atom above its competing phases of other formulas, which is within the functional's error, so it is taken as level with them, which narrows the chemical potentials' range or fixes them.", "At a charge of 0 the defect can capture a hole from the valence-band top, which frees 4.21 eV. Its luminescence isn't settled, since its levels aren't, so these numbers are only for information. The atoms then move, by 8.4 amu^½ Å in mass-weighted distance, and give 1.68 eV to phonons, so the emission peaks at 2.53 eV. Of that relaxation, 0.39 eV is the correction for the cell's size, mostly for the ions' polarisation beyond it. The motion and its forces are only those within the cell. By the forces that set off that motion, the phonons' mean energy is 51 meV, and so the Huang–Rhys factor is 33. That makes the band 0.69 eV wide at half its height in the cold, and 0.79 eV at 300 K. The two states' parabolas cross 0.95 eV up, which is the classical barrier to capture without light. Any error in HSE06's gap passes into these energies.", "At a charge of −1 at least one starting structure didn't settle, or rearranged the whole cell, and is left out.", "The remaining notes are on the crystal's structure and ground state.", "The crystal's relaxation moved far from the starting structure."], "on_the_method": {"known_error": "Twenty donors' levels were 0.15 eV from measured ones on average, but the seven deeper than 0.1 eV were 0.4 off and the worst 1.4; formation energies were 0.5 eV off for Schottky and Frenkel pairs, nearly all in halides, and a like calculation of neutral oxygen vacancies was 0.8 eV off."}}, "run_times": {"this_property": ["Our DFT code, r²SCAN single point (28 atoms, 24 k-points): 16 s on 16 vCPUs (Intel Xeon).", "Our DFT code, HSE06 single point with band energies (28 atoms, 12 k-points, bands at 3 k-points): 3.5 min on 16 vCPUs (Intel Xeon).", "Our DFT code, r²SCAN single point with band energies (28 atoms, 50 k-points, bands at 4 k-points): 12 s on 16 vCPUs (AMD EPYC).", "Our DFT code, r²SCAN DFPT Γ-point phonons, permittivity and Born charges with their ground state (28 atoms, 24 k-points, further k-points of its own for the field's response): 89 s on 16 vCPUs (AMD EPYC).", "pydefect, finite-size charge corrections, 13 runs: 2 to 3 s each on 4 vCPUs, summing to 33 s.", "Its runs, timed or not, include those on the perfect crystal, and any on an element, but not those behind its hull of competing phases."]}}